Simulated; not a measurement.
{"series": "Ti through openings in monolayer InSe", "what_changes": "the opening", "about": "These values are gathered from the members' own records, and the series may have further members that aren't given here. A pair of members is compared in the methods that have both. The methods disagree on it if two put it in opposite orders, each by more than any stated margin, and it's otherwise too close to tell if one is within that margin. Signs are counted likewise. A percentage is null where the mean size is within the margin. Agreement between methods doesn't show that they're right.", "quantities": [{"quantity": "the barrier for one neutral atom to pass through, from where it lands on the upper face (0 where it falls into the opening; a low one can hide a deep trap, as it leaves out the energy to get away), in eV", "methods_and_checks": ["Plane-wave PAW DFT in our DFT code, on a neutral, free-standing sheet. r²SCAN+rVV10 (in TaS₂ and NbS₂, rev-vdW-DF2) relaxed the minima and paths, which the learned potential PET-MAD-S 1.6 proposed, and the other functionals are single points at its structures. The barriers are unchecked, as we found no measured one for a metal's passage through a known opening. Against related measurements, mostly on supported sheets or bulk crystals, r²SCAN+rVV10 missed two of our marks. Taking a top under the free atom's energy plus 0.3 eV as passable, it gave 4 of 5 reported outcomes (3 of them inferred with DFT's help), but not the only one that was blocked, Au at bilayer silica. For K on graphene it gave a binding 46% (0.46 eV) stronger, and a height just over 7% lower, than those on graphite, against marks of 25% and 7%. It met our marks on 6 bond lengths in graphene's holes (1.2% off on average; 4 are EXAFS fits of N-doped carbon powders) and on adatoms' sites and magnetism (5 of 6 right, but not Co's site). The search can miss a lower path or minimum. A second one, with other random starts and twice the effort, moved 5 of 58 random cases' barriers by over 0.1 eV: one down by 0.4 eV (53%), and four up by 8 to 14%. Another learned potential led DFT to a barrier over 0.1 eV lower in 2 of 27 (by 4 to 5%), and to such a deeper minimum in 1 of 28 (by 7% of its binding). Cells about twice as large moved 10 barriers by 0.05 eV on average (1.5% of their mean, but 45% of the smallest), and their binding energies by up to 7%, though the cases that depend most on the k-mesh weren't among them. In 4 cases VASP, on the same structures, differed by up to 0.02 eV in the barrier (at most 8%) and up to 0.13 eV in the binding energy (29% of that one)."], "members": [{"member": "no defect", "note": "A trap lies on the path, out of which the atom has to climb about 1.3 eV in r²SCAN+rVV10, more than the barrier from above. The highest hop stays outside the sheet, on one face, so the crossing itself is easier than the barrier. In r²SCAN+rVV10 the cell's moment is 4 μB at the upper landing and 2 at the top, so the barrier assumes that the spin changes freely on the way.", "r²SCAN+rVV10": 0.06, "HSE06+rVV10": 0.04, "rev-vdW-DF2": 0.02, "RPBE": 0.07}, {"member": "one Se vacancy in the upper face", "note": "On the way from below the atom meets a trap, out of which it has to climb about 0.8 eV in r²SCAN+rVV10, more than the barrier from that side. In r²SCAN+rVV10 the opening holds the atom 2.6 eV more tightly than the perfect sheet does, so getting away costs more than passing.", "r²SCAN+rVV10": 0.64, "HSE06+rVV10": 0.64, "rev-vdW-DF2": 0.52, "RPBE": 0.7}], "agreement": {"margin": 0.1, "all methods": {"on_each_member's_sign": {"agree": 1, "disagree": 0, "too_close_to_tell": 1}, "on_each_pair's_order": {"agree": 1, "disagree": 0}}, "HSE06+rVV10 against r²SCAN+rVV10": {"on_each_member's_sign": {"agree": 1, "disagree": 0, "too_close_to_tell": 1}, "on_each_pair's_order": {"agree": 1, "disagree": 0}, "mean_difference": -0.01, "mean_absolute_difference_as_percent_of_the_mean_size": 2.9, "mean_absolute_difference_in_changes_between_members_as_percent_of_their_mean_size": 3.4}, "rev-vdW-DF2 against r²SCAN+rVV10": {"on_each_member's_sign": {"agree": 1, "disagree": 0, "too_close_to_tell": 1}, "on_each_pair's_order": {"agree": 1, "disagree": 0}, "mean_difference": -0.08, "mean_absolute_difference_as_percent_of_the_mean_size": 22.9, "mean_absolute_difference_in_changes_between_members_as_percent_of_their_mean_size": 13.8}, "RPBE against r²SCAN+rVV10": {"on_each_member's_sign": {"agree": 1, "disagree": 0, "too_close_to_tell": 1}, "on_each_pair's_order": {"agree": 1, "disagree": 0}, "mean_difference": 0.035, "mean_absolute_difference_as_percent_of_the_mean_size": 10.0, "mean_absolute_difference_in_changes_between_members_as_percent_of_their_mean_size": 8.6}}}, {"quantity": "the atom's binding energy in the deepest minimum that was found at the opening with the sheet's atoms in their places, from the free atom (positive where it binds), in eV", "methods_and_checks": ["Plane-wave PAW DFT in our DFT code, on a neutral, free-standing sheet. r²SCAN+rVV10 (in TaS₂ and NbS₂, rev-vdW-DF2) relaxed the minima and paths, which the learned potential PET-MAD-S 1.6 proposed, and the other functionals are single points at its structures. The barriers are unchecked, as we found no measured one for a metal's passage through a known opening. Against related measurements, mostly on supported sheets or bulk crystals, r²SCAN+rVV10 missed two of our marks. Taking a top under the free atom's energy plus 0.3 eV as passable, it gave 4 of 5 reported outcomes (3 of them inferred with DFT's help), but not the only one that was blocked, Au at bilayer silica. For K on graphene it gave a binding 46% (0.46 eV) stronger, and a height just over 7% lower, than those on graphite, against marks of 25% and 7%. It met our marks on 6 bond lengths in graphene's holes (1.2% off on average; 4 are EXAFS fits of N-doped carbon powders) and on adatoms' sites and magnetism (5 of 6 right, but not Co's site). The search can miss a lower path or minimum. A second one, with other random starts and twice the effort, moved 5 of 58 random cases' barriers by over 0.1 eV: one down by 0.4 eV (53%), and four up by 8 to 14%. Another learned potential led DFT to a barrier over 0.1 eV lower in 2 of 27 (by 4 to 5%), and to such a deeper minimum in 1 of 28 (by 7% of its binding). Cells about twice as large moved 10 barriers by 0.05 eV on average (1.5% of their mean, but 45% of the smallest), and their binding energies by up to 7%, though the cases that depend most on the k-mesh weren't among them. In 4 cases VASP, on the same structures, differed by up to 0.02 eV in the barrier (at most 8%) and up to 0.13 eV in the binding energy (29% of that one)."], "members": [{"member": "no defect", "note": "In r²SCAN+rVV10 a minimum with an atom of the sheet out of its place lies 0.41 eV deeper.", "r²SCAN+rVV10": 2.59, "HSE06+rVV10": 2.49, "rev-vdW-DF2": 3.07, "RPBE": 2.4}, {"member": "one Se vacancy in the upper face", "note": "In r²SCAN+rVV10 a minimum with an atom of the sheet out of its place lies 0.4 eV deeper.", "r²SCAN+rVV10": 4.21, "HSE06+rVV10": 3.95, "rev-vdW-DF2": 4.68, "RPBE": 4.04}], "agreement": {"margin": 0.1, "all methods": {"on_each_member's_sign": {"disagree": 0}, "on_each_pair's_order": {"agree": 1, "disagree": 0}}, "HSE06+rVV10 against r²SCAN+rVV10": {"on_each_member's_sign": {"disagree": 0}, "on_each_pair's_order": {"agree": 1, "disagree": 0}, "mean_difference": -0.18, "mean_absolute_difference_as_percent_of_the_mean_size": 5.3, "mean_absolute_difference_in_changes_between_members_as_percent_of_their_mean_size": 9.9}, "rev-vdW-DF2 against r²SCAN+rVV10": {"on_each_member's_sign": {"disagree": 0}, "on_each_pair's_order": {"agree": 1, "disagree": 0}, "mean_difference": 0.475, "mean_absolute_difference_as_percent_of_the_mean_size": 14.0, "mean_absolute_difference_in_changes_between_members_as_percent_of_their_mean_size": 0.6}, "RPBE against r²SCAN+rVV10": {"on_each_member's_sign": {"disagree": 0}, "on_each_pair's_order": {"agree": 1, "disagree": 0}, "mean_difference": -0.18, "mean_absolute_difference_as_percent_of_the_mean_size": 5.3, "mean_absolute_difference_in_changes_between_members_as_percent_of_their_mean_size": 1.2}}}]}